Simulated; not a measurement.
{"formula": "CdZnTe2", "space_group": "P-4m2", "property": "point defect", "of": {"defect": "In on Cd's site"}, "method": {"name": "DD-RSH-CAM supercell at one k-point, with the atoms held where r²SCAN+rVV10 left them after a search in PBEsol, and corrected for its size", "program": "VASP 6.6.1, with our DFT code for the band gap and the permittivities, and pydefect 0.10.1 for the correction", "known_error": "Seventeen donors' levels were 0.19 eV from measured ones on average, but the six deeper than 0.1 eV were 0.4 off and the worst 1.7."}, "notes": ["Charges from +1 to −1 were calculated, in a supercell of 48 atoms whose images lie 11.8 Å apart. There, at one mean-value k-point, away from Γ, VASP relaxed nine defect structures with PBEsol, and then, with r²SCAN+rVV10, the best at each charge that the defect held. A relaxation stops, often at its first step in the second functional, once it is predicted to gain under 4 meV more in the first or 8 meV in the second, and that gain is counted. One that runs out of steps may have up to 50 meV left. The size correction (after Kumagai and Oba) uses a static permittivity of 10.4 to 10.6 by axis.", "VASP then ran DD-RSH-CAM on four of the defect's structures and on the perfect cell, with the atoms held. Those are the states that were stable in r²SCAN or might become so, and the hybrid hasn't tested any other charge. The valence-band top is the perfect cell's highest level, moved by r²SCAN's step from its k-point to the true top, and the gap of 2.2 eV is DD-RSH-CAM's by our DFT code. These values leave out spin–orbit coupling, which narrows the ground state's gap by 0.27 eV. DD-RSH-CAM's share of exact exchange falls from 100% at short range to 13% at long range, which is the inverse of the crystal's electronic permittivity, and is half way between at 0.4 Å.", "Only the nearest neighbours are listed, so longer bonds may be left out.", "The remaining notes are on the crystal's structure and ground state.", "The gap in r²SCAN+rVV10 is typically 20 to 30% too narrow, by our tests.", "With spin–orbit coupling a gap in r²SCAN+rVV10 is usually too narrow, so it needn't be nearer the real one than the gap without."], "caution": "Some of these results are doubtful; see the notes after them.", "structure": {"cell": {"a": 4.436, "c": 6.346}, "sites": [["Cd", "1a", 0, 0, 0], ["Zn", "1c", 0.5, 0.5, 0.5], ["Te", "2g", 0, 0.5, 0.2705]], "relaxed_in": "r²SCAN+rVV10", "starting_structure": "an ordered model of a disordered alloy, made by putting other elements into a structure from the Materials Project or the Crystallography Open Database and relaxing it with the learned potential PET-OMat"}, "values": {"host_band_gap_eV": 2.25, "stable_charges": [1, -1], "transition_levels": [{"charges": "+1/-1", "above_valence_band_eV": 2.03, "below_conduction_band_eV": 0.22}]}, "ground_state": {"method": "r²SCAN+rVV10", "program": "our DFT code", "energy_above_hull_meV_per_atom": 12, "magnetic_order": "none"}, "notes_on_the_results": {"notes": ["As the Fermi level rises through the gap, the defect's charge goes from +1 to −1. (+1/−1) lies 2.03 eV above the valence-band top and 0.22 eV below the conduction-band bottom. It takes more than one electron at once (negative U), and there the charge 0 lies 0.14 eV higher.", "Counting from the valence-band top, the study from r²SCAN+rVV10's energies, in HSE06's gap of 1.8 eV, has (+1/0) at 1.74 eV; (0/−1) unsettled at 1.75 eV. That puts (+1/0) 0.08 eV below HSE06's conduction-band bottom. That study's energy at a charge of 0 isn't plain r²SCAN's, whose self-interaction tends to spread a carrier. The trapped electron's energy is taken from its orbital, as calculated in the same structure without that carrier. Not all of that study's levels are settled.", "At a charge of +1, it has 4 Te at 2.79 Å, where Cd had 4 Te at 2.80 Å. At a charge of −1, it has 3 Te at 2.93 to 3.04 Å, 1 Cd at 3.08 Å and 2 Zn at 3.23 Å, where Cd had 4 Te at 2.80 Å, and lies 1.8 Å off the site.", "The remaining notes are on the crystal's structure and ground state.", "Another structure of this formula, one from the Materials Project in space group I-42d, lies 8 meV per atom below the crystal."]}, "run_times": {"this_property": ["Our DFT code, r²SCAN DFPT permittivity and Born charges with their ground state (4 atoms, 245 k-points, 700-point k-mesh for the density and further k-points of its own for the field's response): 1.7 min on 4 vCPUs (Intel Xeon Platinum 8375C).", "Our DFT code, RPA@r²SCAN dielectric matrix at one q-point with its ground state (4 atoms, 4 k-points, 1,121 empty bands, 150 eV screening cutoff): 6 s on 16 vCPUs (AMD EPYC).", "Our DFT code, DD-RSH-CAM single point (4 atoms, 108 k-points): 13 s on 16 vCPUs (AMD EPYC).", "Our DFT code, DD-RSH-CAM's screened stand-in single point with band energies (4 atoms, 108 k-points, bands at 2 k-points): 21 s on 16 vCPUs (AMD EPYC).", "Our DFT code, r²SCAN single point, 2 runs (4 atoms): 5 s (72 k-points) and 7 s (294 k-points) on 4 vCPUs (AMD EPYC).", "Our DFT code, r²SCAN single point with band energies, 3 runs (4 atoms): from 4 s (72 k-points, bands at 13 k-points) to 10 s (72 k-points, bands at 66 k-points) on 4 vCPUs (AMD EPYC), summing to 18 s.", "Our DFT code, HSE06 single point with band energies (4 atoms, 108 k-points, bands at 2 k-points): 22 s on 16 vCPUs (Intel Xeon).", "Our DFT code, r²SCAN DFPT Γ-point phonons, permittivity and Born charges with their ground state (4 atoms, 245 k-points, 700-point k-mesh for the density and further k-points of its own for the field's response): 1.8 min on 4 vCPUs (Intel Xeon Platinum 8375C).", "pydefect, finite-size charge corrections, 16 runs: 1 to 3 s each on 4 vCPUs, summing to 32 s.", "Its runs, timed or not, include those on the perfect crystal, and the semilocal search for the defect's structures."]}}